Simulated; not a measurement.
{"formula": "MgCoSnO4", "space_group": "Imma", "property": "band gap and magnetic moments under pressure", "method": {"name": "r²SCAN+U (U = 2.3 eV on Co), from cells of slightly less and more volume with the shape and atoms relaxed, at 0 K", "program": "dft", "known_error": "In our tests of r²SCAN on nine mostly stiff crystals without moments, the gap's dE/d ln V was on average 1.0 eV from the measured one and its dE/dP 7 meV per GPa, though a soft crystal's error per GPa can be many times that, and those tests say nothing of a magnet's slopes."}, "notes": ["The slopes leave out spin–orbit coupling, which can change them.", "The remaining notes are on the crystal's structure and ground state.", "In our tests on oxides, the gap in r²SCAN with a U missed measured ones by 0.5 eV on average, and was about as often too wide as too narrow.", "r²SCAN+U can choose the wrong magnetic order, or give one to a crystal that really has none."], "structure": {"cell": {"a": 6.03, "b": 6.221, "c": 8.714}, "sites": [["Mg", "4e", 0, 0.25, 0.6369], ["Co", "4c", 0.25, 0.25, 0.25], ["Sn", "4a", 0, 0, 0], ["O", "8h", 0, 0.0151, 0.2335], ["O", "8i", 0.2327, 0.25, 0.0007]], "relaxed_in": "r²SCAN+U (U = 2.3 eV on Co)", "starting_structure": "a calculated one from the Alexandria database"}, "values": {"gap_slope_with_pressure_meV_per_GPa": 15.0, "gap_slope_with_log_volume_eV": -2.28, "least_direct_gap_slope_with_log_volume_eV": -2.28, "log_moment_slope_with_log_volume": 0.06, "hydrostatic_bulk_modulus_GPa": 153}, "ground_state": {"method": "r²SCAN+U", "program": "dft", "energy_above_hull_meV_per_atom": 6, "band_gap_eV": 1.99, "band_gap_with_spin_orbit_eV": 1.99, "magnetic_order": "antiferromagnetic"}, "notes_on_the_results": {"notes": ["With 2% less and more volume (steps of 0.02 in ln V), and the shape and atoms relaxed, in the same magnetic order, the pressure changes by +3.18 and −2.92 GPa, which is a bulk modulus of 153 GPa. Each 1% of volume changes a by 0.39%, b by 0.26% and c by 0.34%.", "The r²SCAN+U gap changes by +47 meV when squeezed and by −45 meV when stretched, so dE/d ln V is −2.28 eV and dE/dP is 15.0 meV per GPa.", "The gap stays direct, so the least direct gap has nearly the same slope.", "The integral of the spin density's size, which is 0.42 μB per atom, changes by −0.12% when squeezed and by +0.11% when stretched, so d ln m/d ln V is 0.06."]}, "run_times": {"this_property": ["r²SCAN+U relaxation in a fixed cell, 6 runs (28 atoms, 120 k-points, spin-polarised): from 30 s (3 steps) to 49 s (4 steps) on 16 vCPUs (AMD EPYC), summing to 4.1 min.", "r²SCAN+U single point with band energies, 3 runs (28 atoms, 120 k-points, bands at 47 k-points, spin-polarised): 23 to 31 s each on 16 vCPUs (AMD EPYC), summing to 82 s.", "Together these used 87 vCPU-minutes."]}}